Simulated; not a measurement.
{"material": "ScSi on AlGaN₂(0001)", "family": "contacts to nitride semiconductors", "design": {"semiconductor": "AlGaN2", "face": "(0001)", "contact": "ScSi"}, "name": "ScSi on AlGaN₂(0001)", "semiconductor": "AlGaN2", "semiconductor_face": "(0001)", "contact": "ScSi", "contact_structure": "CrB type", "contact_space_group": "Cmcm", "spin": "none, so any magnetic order is left out", "terminating_element": null, "segregated_element": null, "method": "Periodic cells of alternating semiconductor and contact, each with two interfaces and its own orientation of the contact, which takes the strain. The learned potential PET-MAD chose each cell's endings and arrangement. Our DFT code then relaxed all but the semiconductor's middle in r²SCAN (PAW, 480 eV). A barrier joins r²SCAN's Fermi level to the bulk's HSE06 band edges through the electrostatic potential in that middle, with spin–orbit coupling in the valence edge. It is the named face's, and the interface energy is the mean of that face's and the opposite one's. The interface energy is against the bulk semiconductor and the strained contact, whose strain energy is the learned potential's, at the chemical potentials given, which are in the middle of any range that is left free, and against the pure element for any added atoms. That with no reservoir has each cell at the potentials that favour it least, of those that the two crystals allow with the difference between the two mixed elements held as given. A relaxation has settled once its forces are under 0.12 eV/Å and the next step promises under 0.03 eV, or once they are under 0.35 eV/Å and two steps have gained under 0.03 eV.", "check_against_measurements": {"summary": "This method failed its comparison with measurements on such contacts. Against published electron barriers of 13 contacts on GaN and AlN, it was 1.16 eV off (root mean square), though studies of n-type and p-type layers differ by more than that among themselves. Within one study, the difference between two contacts was 1.00 eV off, which is worse than the 0.42 eV of predicting none. AlGaN₂, BN, most compounds and interface energies are unchecked. That comparison came before the search was made to favour stoichiometric faces, and a rerun of most of its cases was still worse than predicting none. The calculated gaps of GaN and AlN are 3.15 and 5.61 eV, against a measured 3.43 (Liu et al., MRS Proceedings) and 6.02 (Physical Review B 82, 075208, 2010). So these values are this method's, and aren't known to be a real contact's.", "properties": {}}, "notes": ["across this face the ordered alloy is a stack of pure planes, and each face is tried with only three of its four endings, so which parent compound's layer the contact meets, and a surplus of up to a plane, needn't be a preference", "on this polar face the barrier is rough, as the potential's slope in the semiconductor's middle is followed in a straight line to the face", "every interface is clean and at 0 K; the search lets the outer 3 to 4 Å of each crystal mix, which for a reactive metal can take up most or all of the contact, as that may be only 11 Å thick", "the search is short and can miss the lowest arrangement, and the barriers have no image lowering or band bending", "the k-mesh is shifted to leave out the zone's centre, so states at a band's very edge aren't sampled; a negative barrier means that the Fermi level lies in the band, and its size is rough", "VASP supplied the band edges' small steps from the k-mesh to the true extrema, and the spin–orbit shift", "the two mixed elements' chemical potentials differ as the energies of formation of AlN and GaN do, or as nearly as the contact allows", "in choosing the cells, any more or less N than a stoichiometric face has was priced at whichever end of the semiconductor's range of chemical potentials favours it least", "AlGaN₂ is an ordered crystal, which stands for the alloy with equal parts", "the search could add or remove outer atoms, so the element that meets the contact needn't be the one that usually ends this face"], "caution": "Some of these results are doubtful; see the notes after them.", "electron_barrier_eV": 0.57, "hole_barrier_eV": 3.61, "hse06_band_gap_eV": 4.18, "interface_energy_J_per_m2": -0.2, "interface_energy_with_no_reservoir_J_per_m2": 0.95, "values_are": "means over the cells", "cells_without_a_result": 0, "barrier_standard_error_eV": 0.48, "barrier_standard_error_is": "from these cells' scatter", "chemical_potentials_against_the_elements_eV": {"Al": -2.6, "Ga": -0.65, "N": -0.65, "Sc": -0.89, "Si": -0.89}, "cells": [{"contact_face": "(010)", "contact_strains_percent": [4.3, -1.6], "area_angstrom2": 60.0, "formula": "Al28Ga28N66Sc24Si22", "electron_barrier_eV": 1.15, "hole_barrier_eV": 3.04, "interface_energy_J_per_m2": -0.46, "rough_electron_barrier_at_the_opposite_face_eV": 0.97, "k_mesh": [4, 4, 1], "largest_force_eV_per_angstrom": 0.129, "relaxation_settled": true, "thickest_mixed_layer_angstrom": 1.6, "contact_atoms": 46, "contact_atoms_over_3.6_angstrom_from_the_semiconductors": 21, "structure_from_the_learned_potential": {"lattice_angstrom": [[-1.573, 8.172, 0.0], [-6.291, -5.448, 0.0], [-1.171, 0.383, 35.965]], "species": ["Sc", "Sc", "Sc", "Sc", "N", "Sc", "N", "Sc", "Sc", "Sc", "Si", "Si", "Si", "N", "N", "N", "N", "N", "N", "N", "Ga", "Ga", "Ga", "Ga", "Ga", "Ga", "Ga", "N", "N", "N", "N", "N", "N", "N", "Al", "Al", "Al", "Al", "Al", "Al", "Al", "N", "N", "N", "N", "N", "N", "N", "Ga", "Ga", "Ga", "Ga", "Ga", "Ga", "Ga", "N", "N", "N", "N", "N", "N", "N", "Al", "Al", "Al", "Al", "Al", "Al", "Al", "N", "N", "N", "N", "N", "N", "N", "Ga", "Ga", "Ga", "Ga", "Ga", "Ga", "Ga", "N", "N", "N", "N", "N", "N", "N", "Al", "Al", "Al", "Al", "Al", "Al", "Al", "N", "N", "N", "N", "N", "N", "N", "Ga", "Ga", "Ga", "Ga", "Ga", "Ga", "Ga", "Al", "Al", "N", "N", "N", "N", "N", "N", "N", "Al", "Al", "Al", "Al", "Al", "N", "N", "N", "N", "N", "Si", "Si", "Si", "Sc", "Sc", "Sc", "N", "Sc", "N", "N", "Sc", "Sc", "Sc", "Sc", "Si", "Si", "Si", "Si", "Si", "Si", "Si", "Si", "Sc", "Sc", "Sc", "Sc", "Sc", "Sc", "Sc", "Sc", "Si", "Si", "Si", "Si", "Si", "Si", "Si", "Si"], "cartesian_positions_angstrom": [[-6.149, -2.547, -15.094], [-2.146, 5.653, -15.026], [-2.984, 0.218, -14.956], [-5.289, 2.951, -14.911], [-1.789, 5.94, -12.966], [-2.149, 2.848, -12.762], [-3.99, 4.195, -12.796], [-0.101, -0.053, -12.743], [-6.025, 0.079, -12.73], [-4.328, -2.747, -12.684], [-2.976, -0.322, -12.28], [-4.952, 2.797, -12.22], [-3.252, 5.662, -12.145], [-1.621, 2.734, -10.672], [-0.009, -0.005, -10.59], [-4.696, -2.728, -10.584], [-6.247, -0.002, -10.584], [-3.127, -0.016, -10.51], [-4.757, 2.725, -10.461], [-3.136, 5.468, -10.423], [-6.31, -3.618, -9.959], [-1.508, 4.516, -9.883], [-3.128, 1.825, -9.857], [-4.73, -0.928, -9.852], [-6.351, 1.779, -9.835], [-4.752, 4.563, -9.776], [-1.525, -0.859, -9.772], [-6.297, -3.626, -7.971], [-1.566, 4.535, -7.932], [-3.148, 1.811, -7.922], [-4.713, -0.909, -7.91], [-6.299, 1.813, -7.902], [-4.718, 4.538, -7.871], [-1.569, -0.902, -7.864], [-1.566, 2.721, -7.33], [-4.735, -2.724, -7.315], [-6.291, -0.005, -7.312], [-6.285, -5.427, -7.307], [-4.722, 2.714, -7.304], [-3.132, 5.442, -7.3], [-3.152, -0.0, -7.297], [-4.725, -2.724, -5.438], [-6.294, -0.001, -5.436], [-3.149, 0.002, -5.427], [-4.718, 2.721, -5.432], [0.002, 0.009, -5.433], [-1.573, 2.723, -5.448], [-3.143, 5.447, -5.429], [-6.294, -3.628, -4.75], [-1.572, 4.537, -4.753], [-4.721, -0.908, -4.752], [-6.292, 1.816, -4.753], [-1.571, -0.906, -4.754], [-3.144, 1.818, -4.752], [-4.721, 4.541, -4.756], [-6.291, -3.632, -2.798], [-1.573, 4.54, -2.798], [-4.718, -0.908, -2.798], [-6.291, 1.816, -2.798], [-1.573, -0.908, -2.798], [-3.145, 1.816, -2.798], [-4.718, 4.54, -2.798], [-4.718, -2.724, -2.226], [-6.291, 0.0, -2.226], [-3.145, 0.0, -2.226], [-4.718, 2.724, -2.226], [0.0, 0.0, -2.226], [-1.573, 2.724, -2.226], [-3.145, 5.448, -2.226], [-4.718, -2.724, -0.334], [-6.291, 0.0, -0.334], [-3.145, 0.0, -0.334], [-4.718, 2.724, -0.334], [0.0, 0.0, -0.334], [-1.573, 2.724, -0.334], [-3.145, 5.448, -0.334], [-6.291, -3.632, 0.334], [-1.573, 4.54, 0.334], [-4.718, -0.908, 0.334], [-6.291, 1.816, 0.334], [-1.573, -0.908, 0.334], [-3.145, 1.816, 0.334], [-4.718, 4.54, 0.334], [-6.291, -3.632, 2.3], [-1.573, 4.54, 2.3], [-4.718, -0.908, 2.3], [-6.291, 1.816, 2.3], [-1.573, -0.908, 2.3], [-3.145, 1.816, 2.3], [-4.718, 4.54, 2.3], [-4.718, -2.724, 2.872], [-6.291, 0.0, 2.872], [-3.145, 0.0, 2.872], [-4.718, 2.724, 2.872], [0.0, 0.0, 2.872], [-1.573, 2.724, 2.872], [-3.145, 5.448, 2.872], [-4.722, -2.731, 4.864], [-6.291, 0.016, 4.839], [-3.123, 0.006, 4.772], [-4.713, 2.719, 4.774], [-0.014, -0.006, 4.781], [-1.594, 2.716, 4.777], [-3.142, 5.457, 4.772], [-6.344, -3.656, 5.395], [-1.6, 4.521, 5.38], [-4.678, -0.874, 5.354], [-6.293, 1.872, 5.407], [-1.575, -0.914, 5.45], [-3.159, 1.806, 5.447], [-4.67, 4.515, 5.394], [-6.297, 0.01, 7.562], [-4.716, -2.732, 7.497], [-1.571, 4.529, 7.382], [-3.168, 1.807, 7.403], [-1.583, -0.917, 7.418], [-4.696, 4.541, 7.411], [-6.304, -3.645, 7.433], [-6.291, 1.838, 7.44], [-4.703, -0.896, 7.456], [-1.6, 2.72, 7.956], [-3.125, 5.451, 7.982], [-1.593, 8.155, 8.002], [-3.123, 0.015, 8.054], [-4.713, 2.734, 8.034], [-1.735, 2.674, 9.826], [-2.961, 5.339, 9.876], [-0.154, -0.065, 9.895], [-4.665, 2.875, 9.91], [-3.009, 0.072, 9.954], [-3.187, 3.611, 10.523], [-1.581, 0.986, 10.52], [-1.784, 6.472, 10.663], [-2.893, -1.761, 11.063], [-4.577, 1.007, 11.032], [-6.37, 3.614, 11.098], [-6.559, 0.315, 10.974], [-6.696, -1.829, 11.245], [-4.785, -2.533, 11.224], [-2.566, 6.82, 12.198], [-1.318, 0.578, 13.29], [-6.934, 0.666, 13.271], [-3.701, 3.288, 13.39], [-4.579, -2.236, 13.439], [-0.984, 3.334, 13.92], [-4.129, 0.556, 13.797], [-3.398, 6.013, 13.676], [-6.451, 3.285, 13.914], [-6.113, -3.501, 15.503], [-2.927, -0.832, 15.388], [-2.211, 4.732, 15.405], [-5.299, 1.905, 15.474], [-2.569, 1.936, 16.029], [-5.711, -0.775, 16.04], [-4.961, 4.608, 16.125], [-1.769, 7.406, 16.047], [-6.115, -3.508, 18.227], [-2.965, -0.787, 18.187], [-2.183, 4.671, 18.18], [-5.327, 1.949, 18.227], [-2.579, 1.928, 18.777], [-5.716, -0.776, 18.784], [-4.946, 4.672, 18.852], [-1.781, 7.394, 18.786], [-1.387, 0.575, 20.374], [-4.58, -2.088, 20.396], [-3.714, 3.268, 20.372], [-6.879, 0.596, 20.373]]}, "structure_relaxed_in_r2scan": {"lattice_angstrom": [[-1.573, 8.172, 0.0], [-6.291, -5.448, 0.0], [-1.1, 0.452, 35.806]], "species": ["Sc", "Sc", "Sc", "Sc", "N", "Sc", "N", "Sc", "Sc", "Sc", "Si", "Si", "Si", "N", "N", "N", "N", "N", "N", "N", "Ga", "Ga", "Ga", "Ga", "Ga", "Ga", "Ga", "N", "N", "N", "N", "N", "N", "N", "Al", "Al", "Al", "Al", "Al", "Al", "Al", "N", "N", "N", "N", "N", "N", "N", "Ga", "Ga", "Ga", "Ga", "Ga", "Ga", "Ga", "N", "N", "N", "N", "N", "N", "N", "Al", "Al", "Al", "Al", "Al", "Al", "Al", "N", "N", "N", "N", "N", "N", "N", "Ga", "Ga", "Ga", "Ga", "Ga", "Ga", "Ga", "N", "N", "N", "N", "N", "N", "N", "Al", "Al", "Al", "Al", "Al", "Al", "Al", "N", "N", "N", "N", "N", "N", "N", "Ga", "Ga", "Ga", "Ga", "Ga", "Ga", "Ga", "Al", "Al", "N", "N", "N", "N", "N", "N", "N", "Al", "Al", "Al", "Al", "Al", "N", "N", "N", "N", "N", "Si", "Si", "Si", "Sc", "Sc", "Sc", "N", "Sc", "N", "N", "Sc", "Sc", "Sc", "Sc", "Si", "Si", "Si", "Si", "Si", "Si", "Si", "Si", "Sc", "Sc", "Sc", "Sc", "Sc", "Sc", "Sc", "Sc", "Si", "Si", "Si", "Si", "Si", "Si", "Si", "Si"], "cartesian_positions_angstrom": [[-6.148, -2.511, -15.122], [-2.123, 5.707, -15.06], [-2.988, 0.29, -14.937], [-5.33, 3.001, -14.961], [-1.787, 5.825, -12.946], [-2.109, 3.032, -12.751], [-4.035, 4.191, -12.718], [-0.131, -0.08, -12.754], [-6.014, 0.098, -12.723], [-4.366, -2.751, -12.669], [-2.974, -0.357, -12.286], [-4.937, 2.757, -12.23], [-3.286, 5.676, -12.135], [-1.621, 2.751, -10.638], [-0.014, 0.001, -10.567], [-4.691, -2.73, -10.544], [-6.244, -0.004, -10.548], [-3.118, -0.012, -10.485], [-4.76, 2.718, -10.447], [-3.133, 5.476, -10.393], [-6.312, -3.612, -9.979], [-1.512, 4.53, -9.882], [-3.128, 1.824, -9.875], [-4.72, -0.926, -9.857], [-6.351, 1.786, -9.845], [-4.746, 4.552, -9.787], [-1.528, -0.853, -9.768], [-6.297, -3.626, -7.947], [-1.565, 4.536, -7.908], [-3.146, 1.813, -7.911], [-4.712, -0.908, -7.887], [-6.3, 1.814, -7.884], [-4.717, 4.538, -7.859], [-1.567, -0.9, -7.843], [-1.566, 2.72, -7.335], [-4.734, -2.724, -7.323], [-6.289, -0.004, -7.316], [-6.284, -5.425, -7.31], [-4.72, 2.714, -7.313], [-3.133, 5.443, -7.305], [-3.15, 0.003, -7.302], [-4.722, -2.725, -5.427], [-6.292, -0.001, -5.423], [-3.147, 0.002, -5.415], [-4.716, 2.72, -5.423], [0.004, 0.008, -5.42], [-1.572, 2.722, -5.436], [-3.142, 5.446, -5.417], [-6.292, -3.628, -4.756], [-1.571, 4.536, -4.758], [-4.72, -0.909, -4.758], [-6.291, 1.815, -4.758], [-1.569, -0.906, -4.76], [-3.143, 1.818, -4.757], [-4.72, 4.539, -4.762], [-6.291, -3.632, -2.798], [-1.573, 4.54, -2.798], [-4.718, -0.908, -2.798], [-6.291, 1.816, -2.798], [-1.573, -0.908, -2.798], [-3.145, 1.816, -2.798], [-4.718, 4.54, -2.798], [-4.718, -2.724, -2.226], [-6.291, 0.0, -2.226], [-3.145, 0.0, -2.226], [-4.718, 2.724, -2.226], [0.0, 0.0, -2.226], [-1.573, 2.724, -2.226], [-3.145, 5.448, -2.226], [-4.718, -2.724, -0.334], [-6.291, 0.0, -0.334], [-3.145, 0.0, -0.334], [-4.718, 2.724, -0.334], [0.0, 0.0, -0.334], [-1.573, 2.724, -0.334], [-3.145, 5.448, -0.334], [-6.291, -3.632, 0.334], [-1.573, 4.54, 0.334], [-4.718, -0.908, 0.334], [-6.291, 1.816, 0.334], [-1.573, -0.908, 0.334], [-3.145, 1.816, 0.334], [-4.718, 4.54, 0.334], [-6.291, -3.632, 2.3], [-1.573, 4.54, 2.3], [-4.718, -0.908, 2.3], [-6.291, 1.816, 2.3], [-1.573, -0.908, 2.3], [-3.145, 1.816, 2.3], [-4.718, 4.54, 2.3], [-4.718, -2.724, 2.872], [-6.291, 0.0, 2.872], [-3.145, 0.0, 2.872], [-4.718, 2.724, 2.872], [0.0, 0.0, 2.872], [-1.573, 2.724, 2.872], [-3.145, 5.448, 2.872], [-4.723, -2.714, 4.772], [-6.282, -0.004, 4.766], [-3.165, -0.015, 4.764], [-4.73, 2.726, 4.763], [0.001, -0.004, 4.769], [-1.57, 2.712, 4.764], [-3.15, 5.431, 4.764], [-6.281, -3.633, 5.435], [-1.561, 4.535, 5.411], [-4.731, -0.913, 5.479], [-6.29, 1.804, 5.434], [-1.584, -0.918, 5.401], [-3.157, 1.806, 5.404], [-4.737, 4.539, 5.437], [-6.32, 0.012, 8.051], [-4.732, -2.728, 8.094], [-1.552, 4.527, 7.364], [-3.163, 1.796, 7.344], [-1.588, -0.938, 7.346], [-4.747, 4.54, 7.404], [-6.283, -3.639, 7.406], [-6.294, 1.802, 7.404], [-4.743, -0.908, 7.482], [-1.593, 2.705, 7.893], [-3.144, 5.412, 7.891], [-1.593, 8.153, 7.902], [-3.133, -0.009, 7.97], [-4.717, 2.714, 7.962], [-1.726, 2.616, 9.758], [-2.978, 5.284, 9.769], [-0.162, -0.108, 9.777], [-4.61, 2.782, 9.843], [-2.97, 0.019, 9.854], [-3.152, 3.56, 10.49], [-1.563, 0.926, 10.469], [-1.723, 6.387, 10.419], [-2.944, -1.863, 10.84], [-4.578, 0.895, 10.85], [-6.325, 3.575, 10.846], [-6.488, 0.17, 10.041], [-6.486, -1.86, 10.886], [-4.76, -2.699, 10.039], [-2.259, 6.68, 12.047], [-1.255, 0.637, 13.161], [-6.848, 0.729, 13.272], [-3.682, 3.412, 13.224], [-4.463, -2.054, 13.396], [-0.906, 3.416, 13.663], [-4.06, 0.687, 13.646], [-3.328, 6.13, 13.483], [-6.398, 3.437, 13.742], [-6.047, -3.372, 15.357], [-2.858, -0.682, 15.272], [-2.129, 4.818, 15.217], [-5.228, 2.032, 15.35], [-2.489, 2.04, 15.839], [-5.643, -0.66, 15.897], [-4.903, 4.752, 15.931], [-1.696, 7.538, 15.866], [-6.064, -3.385, 18.09], [-2.898, -0.648, 18.065], [-2.108, 4.788, 18.036], [-5.254, 2.072, 18.108], [-2.513, 2.051, 18.617], [-5.648, -0.657, 18.633], [-4.878, 4.796, 18.692], [-1.719, 7.513, 18.612], [-1.32, 0.685, 20.242], [-4.501, -1.981, 20.268], [-3.663, 3.415, 20.221], [-6.814, 0.722, 20.222]]}}, {"contact_face": "(021)", "contact_strains_percent": [-1.4, -5.6], "area_angstrom2": 68.5, "formula": "Al32Ga31N72Sc32Si26", "electron_barrier_eV": 0.99, "hole_barrier_eV": 3.19, "interface_energy_J_per_m2": -0.22, "rough_electron_barrier_at_the_opposite_face_eV": 1.06, "depth_of_the_deepest_atom_whose_bonding_differs_from_the_bulks_angstrom": 5.2, "k_mesh": [4, 4, 1], "largest_force_eV_per_angstrom": 0.053, "relaxation_settled": true, "thickest_mixed_layer_angstrom": 1.6, "contact_atoms": 58, "contact_atoms_over_3.6_angstrom_from_the_semiconductors": 34, "structure_from_the_learned_potential": {"lattice_angstrom": [[-6.291, 0.0, 0.0], [3.145, -10.896, 0.0], [-3.199, 2.612, 36.121]], "species": ["Sc", "Sc", "Sc", "Sc", "Sc", "Sc", "Si", "Si", "Si", "Si", "Si", "Si", "Sc", "Sc", "Sc", "Sc", "Sc", "Sc", "N", "N", "N", "N", "N", "N", "N", "N", "Ga", "Ga", "Sc", "Ga", "Ga", "Ga", "Ga", "Ga", "N", "N", "N", "N", "N", "N", "N", "N", "Al", "Al", "Al", "Al", "Al", "Al", "Al", "Al", "N", "N", "N", "N", "N", "N", "N", "N", "Ga", "Ga", "Ga", "Ga", "Ga", "Ga", "Ga", "Ga", "N", "N", "N", "N", "N", "N", "N", "N", "Al", "Al", "Al", "Al", "Al", "Al", "Al", "Al", "N", "N", "N", "N", "N", "N", "N", "N", "Ga", "Ga", "Ga", "Ga", "Ga", "Ga", "Ga", "Ga", "N", "N", "N", "N", "N", "N", "N", "N", "Al", "Al", "Al", "Al", "Al", "Al", "Al", "Al", "N", "N", "N", "N", "N", "N", "N", "N", "Ga", "Ga", "Ga", "Ga", "Ga", "Ga", "Ga", "Ga", "Al", "Al", "N", "N", "N", "N", "N", "Al", "N", "Al", "N", "Al", "N", "Al", "Al", "Al", "Sc", "Si", "N", "Sc", "N", "N", "N", "N", "N", "Sc", "Si", "N", "N", "Sc", "Sc", "Sc", "Sc", "Si", "Si", "Si", "Si", "Si", "Si", "Sc", "Sc", "Sc", "Sc", "Sc", "Sc", "Si", "Si", "Si", "Si", "Si", "Si", "Sc", "Sc", "Sc", "Sc", "Sc", "Sc", "Si", "Si", "Si", "Si", "Si", "Si"], "cartesian_positions_angstrom": [[-0.816, -5.411, -15.615], [0.241, -9.063, -15.582], [-1.874, -1.767, -15.583], [-5.054, -2.746, -15.42], [-2.958, -10.017, -15.386], [-3.984, -6.356, -15.372], [-1.938, -7.744, -14.238], [-4.109, -0.48, -14.212], [-3.011, -4.047, -14.187], [-0.763, -3.446, -13.731], [0.284, -7.063, -13.696], [1.324, -10.702, -13.666], [2.251, -8.383, -12.537], [1.26, -4.739, -12.408], [-1.779, -5.674, -12.4], [0.121, -1.294, -12.327], [-0.839, -9.45, -12.282], [-2.969, -1.936, -12.284], [-4.764, -2.673, -10.897], [-3.176, -5.596, -10.756], [-1.582, -2.558, -10.7], [-0.062, -5.42, -10.675], [-0.051, -10.878, -10.598], [-6.244, -0.003, -10.58], [-1.529, -8.241, -10.564], [1.596, -8.259, -10.514], [-0.067, -3.567, -9.986], [1.53, -6.43, -9.93], [-3.16, -3.68, -9.918], [-1.584, -0.796, -9.862], [-4.702, -0.89, -9.832], [-1.562, -6.46, -9.826], [-3.094, -9.124, -9.811], [0.055, -9.107, -9.747], [-0.003, -3.611, -8.01], [1.566, -6.351, -7.968], [-1.579, -6.359, -7.92], [-1.575, -0.892, -7.918], [-4.715, -0.929, -7.907], [-3.132, -9.088, -7.883], [0.006, -9.086, -7.848], [-3.152, -3.639, -7.859], [0.003, -5.43, -7.355], [-1.576, -2.717, -7.323], [1.586, -8.163, -7.301], [-0.001, -0.008, -7.296], [-4.726, -2.736, -7.302], [-3.16, -5.45, -7.301], [-3.143, -0.013, -7.283], [-1.572, -8.177, -7.279], [-1.571, -8.167, -5.42], [-3.15, -5.457, -5.435], [-4.731, -2.726, -5.434], [1.575, -8.164, -5.434], [-0.001, -5.44, -5.473], [-1.566, -2.722, -5.447], [-3.148, -0.007, -5.422], [0.0, 0.0, -5.431], [-3.146, -9.077, -4.745], [1.565, -6.35, -4.749], [-0.005, -3.634, -4.748], [0.004, -9.08, -4.746], [-1.569, -6.349, -4.75], [-3.146, -3.631, -4.762], [-4.722, -0.912, -4.743], [-1.57, -0.912, -4.745], [-3.145, -9.08, -2.798], [1.573, -6.356, -2.798], [0.0, -3.632, -2.798], [0.0, -9.08, -2.798], [-1.573, -6.356, -2.798], [-3.145, -3.632, -2.798], [-4.718, -0.908, -2.798], [-1.573, -0.908, -2.798], [-1.573, -8.172, -2.226], [-3.145, -5.448, -2.226], [-4.718, -2.724, -2.226], [1.573, -8.172, -2.226], [0.0, -5.448, -2.226], [-1.573, -2.724, -2.226], [-3.145, 0.0, -2.226], [0.0, 0.0, -2.226], [-1.573, -8.172, -0.334], [-3.145, -5.448, -0.334], [-4.718, -2.724, -0.334], [1.573, -8.172, -0.334], [0.0, -5.448, -0.334], [-1.573, -2.724, -0.334], [-3.145, 0.0, -0.334], [0.0, 0.0, -0.334], [-3.145, -9.08, 0.334], [1.573, -6.356, 0.334], [0.0, -3.632, 0.334], [0.0, -9.08, 0.334], [-1.573, -6.356, 0.334], [-3.145, -3.632, 0.334], [-4.718, -0.908, 0.334], [-1.573, -0.908, 0.334], [-3.145, -9.08, 2.3], [1.573, -6.356, 2.3], [0.0, -3.632, 2.3], [0.0, -9.08, 2.3], [-1.573, -6.356, 2.3], [-3.145, -3.632, 2.3], [-4.718, -0.908, 2.3], [-1.573, -0.908, 2.3], [-1.573, -8.172, 2.872], [-3.145, -5.448, 2.872], [-4.718, -2.724, 2.872], [1.573, -8.172, 2.872], [0.0, -5.448, 2.872], [-1.573, -2.724, 2.872], [-3.145, 0.0, 2.872], [0.0, 0.0, 2.872], [-1.555, -8.155, 4.812], [-3.159, -5.448, 4.804], [-4.728, -2.73, 4.806], [1.56, -8.186, 4.803], [-0.01, -5.438, 4.803], [-1.602, -2.763, 4.752], [-3.153, 0.014, 4.749], [0.079, 0.039, 4.751], [-3.133, -9.043, 5.399], [1.558, -6.363, 5.434], [-0.029, -3.611, 5.452], [-0.002, -9.105, 5.471], [-1.582, -6.339, 5.441], [-3.16, -3.636, 5.479], [-4.665, -0.92, 5.405], [-1.598, -0.936, 5.349], [-0.353, -0.262, 7.206], [-1.578, -8.147, 8.027], [1.539, -6.408, 7.411], [-3.195, -3.618, 7.498], [-0.036, -9.15, 7.481], [-3.176, -9.198, 7.495], [-4.803, -0.887, 7.486], [-0.008, -5.447, 7.935], [-1.609, -6.354, 7.478], [-3.216, -5.471, 8.023], [-0.062, -3.614, 7.448], [-0.053, -10.929, 8.208], [-1.522, -0.908, 8.536], [-1.623, -2.833, 8.215], [-4.79, -2.718, 8.086], [1.529, -8.228, 8.047], [-2.487, -10.279, 9.431], [-0.004, -3.737, 10.522], [0.13, -5.414, 9.86], [-1.551, -6.362, 10.73], [-3.37, -5.671, 9.92], [1.436, -8.131, 9.929], [-4.94, -2.792, 9.98], [-1.611, -3.229, 10.113], [-0.558, -10.943, 10.115], [-1.921, -1.134, 10.587], [1.455, -6.471, 10.397], [-1.728, -8.323, 9.981], [2.753, -10.733, 11.123], [-3.406, -3.907, 11.045], [-0.077, -9.144, 11.133], [-4.96, -1.125, 11.615], [-3.266, -8.543, 11.578], [2.251, -10.709, 12.876], [1.088, -6.822, 12.709], [0.206, -3.45, 12.823], [-2.916, -6.299, 13.237], [-3.89, -2.737, 13.432], [-1.805, -9.953, 13.442], [-2.902, -0.427, 14.494], [-1.825, -4.098, 14.527], [-0.84, -7.65, 14.415], [-4.034, -8.594, 14.632], [-6.046, -1.431, 14.72], [-5.004, -5.032, 14.75], [-1.968, -9.98, 15.801], [-4.02, -2.764, 15.854], [-2.964, -6.387, 15.784], [0.255, -9.304, 16.351], [-1.809, -2.077, 16.385], [-0.763, -5.724, 16.401], [2.3, -10.675, 17.502], [0.23, -3.431, 17.542], [1.285, -7.058, 17.515], [-1.938, -8.021, 17.702], [-4.029, -0.751, 17.683], [-2.966, -4.422, 17.706], [0.109, -9.372, 18.812], [-1.978, -2.119, 18.816], [-0.924, -5.756, 18.843], [-3.972, -8.712, 19.41], [-6.064, -1.431, 19.409], [-5.003, -5.091, 19.426]]}, "structure_relaxed_in_r2scan": {"lattice_angstrom": [[-6.291, 0.0, 0.0], [3.145, -10.896, 0.0], [-3.179, 2.647, 36.198]], "species": ["Sc", "Sc", "Sc", "Sc", "Sc", "Sc", "Si", "Si", "Si", "Si", "Si", "Si", "Sc", "Sc", "Sc", "Sc", "Sc", "Sc", "N", "N", "N", "N", "N", "N", "N", "N", "Ga", "Ga", "Sc", "Ga", "Ga", "Ga", "Ga", "Ga", "N", "N", "N", "N", "N", "N", "N", "N", "Al", "Al", "Al", "Al", "Al", "Al", "Al", "Al", "N", "N", "N", "N", "N", "N", "N", "N", "Ga", "Ga", "Ga", "Ga", "Ga", "Ga", "Ga", "Ga", "N", "N", "N", "N", "N", "N", "N", "N", "Al", "Al", "Al", "Al", "Al", "Al", "Al", "Al", "N", "N", "N", "N", "N", "N", "N", "N", "Ga", "Ga", "Ga", "Ga", "Ga", "Ga", "Ga", "Ga", "N", "N", "N", "N", "N", "N", "N", "N", "Al", "Al", "Al", "Al", "Al", "Al", "Al", "Al", "N", "N", "N", "N", "N", "N", "N", "N", "Ga", "Ga", "Ga", "Ga", "Ga", "Ga", "Ga", "Ga", "Al", "Al", "N", "N", "N", "N", "N", "Al", "N", "Al", "N", "Al", "N", "Al", "Al", "Al", "Sc", "Si", "N", "Sc", "N", "N", "N", "N", "N", "Sc", "Si", "N", "N", "Sc", "Sc", "Sc", "Sc", "Si", "Si", "Si", "Si", "Si", "Si", "Sc", "Sc", "Sc", "Sc", "Sc", "Sc", "Si", "Si", "Si", "Si", "Si", "Si", "Sc", "Sc", "Sc", "Sc", "Sc", "Sc", "Si", "Si", "Si", "Si", "Si", "Si"], "cartesian_positions_angstrom": [[-0.878, -5.392, -15.63], [0.187, -9.047, -15.584], [-1.93, -1.764, -15.598], [-5.06, -2.727, -15.47], [-2.956, -10.002, -15.423], [-3.999, -6.338, -15.434], [-1.983, -7.74, -14.251], [-4.153, -0.486, -14.222], [-3.067, -4.062, -14.19], [-0.801, -3.403, -13.743], [0.245, -7.016, -13.7], [1.297, -10.685, -13.677], [2.182, -8.412, -12.559], [1.213, -4.721, -12.444], [-1.824, -5.64, -12.445], [0.114, -1.268, -12.348], [-0.864, -9.424, -12.333], [-2.95, -1.947, -12.328], [-4.791, -2.665, -10.88], [-3.157, -5.602, -10.699], [-1.605, -2.558, -10.633], [-0.051, -5.412, -10.618], [-0.052, -10.876, -10.543], [-6.26, -0.003, -10.536], [-1.511, -8.243, -10.521], [1.604, -8.255, -10.494], [-0.076, -3.559, -9.993], [1.535, -6.424, -9.942], [-3.188, -3.68, -9.948], [-1.594, -0.796, -9.854], [-4.712, -0.898, -9.849], [-1.557, -6.449, -9.845], [-3.086, -9.113, -9.825], [0.054, -9.107, -9.757], [-0.004, -3.61, -7.974], [1.568, -6.356, -7.94], [-1.577, -6.361, -7.902], [-1.576, -0.89, -7.88], [-4.718, -0.928, -7.883], [-3.129, -9.087, -7.862], [0.011, -9.085, -7.828], [-3.156, -3.638, -7.852], [0.004, -5.431, -7.367], [-1.577, -2.716, -7.336], [1.589, -8.164, -7.311], [0.0, -0.006, -7.306], [-4.729, -2.734, -7.308], [-3.156, -5.452, -7.319], [-3.146, -0.011, -7.293], [-1.567, -8.175, -7.294], [-1.568, -8.167, -5.409], [-3.147, -5.456, -5.425], [-4.728, -2.727, -5.417], [1.578, -8.164, -5.418], [0.0, -5.44, -5.456], [-1.568, -2.723, -5.432], [-3.149, -0.005, -5.406], [0.002, 0.001, -5.414], [-3.143, -9.077, -4.756], [1.567, -6.35, -4.762], [-0.005, -3.634, -4.759], [0.005, -9.079, -4.758], [-1.568, -6.349, -4.763], [-3.145, -3.633, -4.772], [-4.722, -0.912, -4.752], [-1.57, -0.912, -4.758], [-3.145, -9.08, -2.798], [1.573, -6.356, -2.798], [0.0, -3.632, -2.798], [0.0, -9.08, -2.798], [-1.573, -6.356, -2.798], [-3.145, -3.632, -2.798], [-4.718, -0.908, -2.798], [-1.573, -0.908, -2.798], [-1.573, -8.172, -2.226], [-3.145, -5.448, -2.226], [-4.718, -2.724, -2.226], [1.573, -8.172, -2.226], [0.0, -5.448, -2.226], [-1.573, -2.724, -2.226], [-3.145, 0.0, -2.226], [0.0, 0.0, -2.226], [-1.573, -8.172, -0.334], [-3.145, -5.448, -0.334], [-4.718, -2.724, -0.334], [1.573, -8.172, -0.334], [0.0, -5.448, -0.334], [-1.573, -2.724, -0.334], [-3.145, 0.0, -0.334], [0.0, 0.0, -0.334], [-3.145, -9.08, 0.334], [1.573, -6.356, 0.334], [0.0, -3.632, 0.334], [0.0, -9.08, 0.334], [-1.573, -6.356, 0.334], [-3.145, -3.632, 0.334], [-4.718, -0.908, 0.334], [-1.573, -0.908, 0.334], [-3.145, -9.08, 2.3], [1.573, -6.356, 2.3], [0.0, -3.632, 2.3], [0.0, -9.08, 2.3], [-1.573, -6.356, 2.3], [-3.145, -3.632, 2.3], [-4.718, -0.908, 2.3], [-1.573, -0.908, 2.3], [-1.573, -8.172, 2.872], [-3.145, -5.448, 2.872], [-4.718, -2.724, 2.872], [1.573, -8.172, 2.872], [0.0, -5.448, 2.872], [-1.573, -2.724, 2.872], [-3.145, 0.0, 2.872], [0.0, 0.0, 2.872], [-1.556, -8.155, 4.8], [-3.156, -5.448, 4.79], [-4.729, -2.727, 4.793], [1.563, -8.188, 4.789], [-0.008, -5.438, 4.79], [-1.603, -2.76, 4.736], [-3.146, 0.005, 4.738], [0.099, 0.05, 4.705], [-3.133, -9.065, 5.418], [1.56, -6.366, 5.438], [-0.033, -3.605, 5.46], [-0.002, -9.117, 5.482], [-1.581, -6.343, 5.453], [-3.159, -3.628, 5.484], [-4.676, -0.909, 5.424], [-1.57, -0.924, 5.372], [-0.395, -0.289, 7.272], [-1.58, -8.147, 8.045], [1.54, -6.404, 7.395], [-3.198, -3.624, 7.479], [-0.046, -9.153, 7.469], [-3.19, -9.207, 7.47], [-4.819, -0.896, 7.47], [-0.003, -5.444, 7.95], [-1.607, -6.354, 7.464], [-3.216, -5.471, 8.04], [-0.063, -3.619, 7.435], [-0.068, -10.934, 8.243], [-1.554, -0.921, 8.581], [-1.627, -2.829, 8.232], [-4.789, -2.72, 8.093], [1.521, -8.231, 8.047], [-2.488, -10.238, 9.468], [0.005, -3.724, 10.532], [0.153, -5.41, 9.852], [-1.527, -6.352, 10.743], [-3.362, -5.683, 9.922], [1.423, -8.126, 9.901], [-4.922, -2.808, 9.968], [-1.614, -3.266, 10.095], [-0.585, -10.935, 10.11], [-1.926, -1.155, 10.661], [1.46, -6.488, 10.416], [-1.73, -8.3, 9.972], [2.725, -10.7, 11.116], [-3.412, -3.921, 11.056], [-0.051, -9.155, 11.164], [-4.971, -1.076, 11.627], [-3.262, -8.516, 11.614], [2.175, -10.683, 12.866], [1.075, -6.846, 12.723], [0.164, -3.42, 12.81], [-2.941, -6.243, 13.271], [-3.915, -2.717, 13.444], [-1.82, -9.917, 13.445], [-2.962, -0.407, 14.516], [-1.885, -4.067, 14.556], [-0.904, -7.623, 14.445], [-4.061, -8.598, 14.639], [-6.081, -1.392, 14.704], [-5.04, -5.0, 14.719], [-1.994, -9.97, 15.824], [-4.069, -2.744, 15.871], [-3.018, -6.365, 15.809], [0.227, -9.271, 16.356], [-1.843, -2.041, 16.371], [-0.807, -5.678, 16.397], [2.246, -10.649, 17.527], [0.165, -3.394, 17.562], [1.225, -7.024, 17.538], [-1.937, -7.985, 17.696], [-4.021, -0.715, 17.692], [-2.963, -4.378, 17.726], [0.091, -9.344, 18.858], [-2.006, -2.084, 18.866], [-0.952, -5.734, 18.895], [-3.98, -8.651, 19.41], [-6.083, -1.378, 19.413], [-5.02, -5.034, 19.428]]}}, {"contact_face": "(021)", "contact_strains_percent": [-1.4, -5.6], "area_angstrom2": 68.5, "formula": "Al32Ga32N72Sc31Si26", "electron_barrier_eV": -0.87, "hole_barrier_eV": 5.05, "interface_energy_J_per_m2": 0.1, "rough_electron_barrier_at_the_opposite_face_eV": 1.35, "depth_of_the_deepest_atom_whose_bonding_differs_from_the_bulks_angstrom": 5.6, "k_mesh": [4, 4, 1], "largest_force_eV_per_angstrom": 0.026, "relaxation_settled": true, "thickest_mixed_layer_angstrom": 1.3, "contact_atoms": 57, "contact_atoms_over_3.6_angstrom_from_the_semiconductors": 33, "structure_from_the_learned_potential": {"lattice_angstrom": [[-6.291, 0.0, 0.0], [3.145, -10.896, 0.0], [-2.351, 1.354, 36.094]], "species": ["Sc", "Sc", "Sc", "Sc", "Sc", "Sc", "Si", "Si", "Si", "Si", "Si", "Si", "Sc", "Sc", "Sc", "Sc", "Sc", "Sc", "N", "N", "N", "N", "N", "N", "N", "N", "Ga", "Ga", "Ga", "Ga", "Ga", "Ga", "Ga", "Ga", "N", "N", "N", "N", "N", "N", "N", "N", "Al", "Al", "Al", "Al", "Al", "Al", "Al", "Al", "N", "N", "N", "N", "N", "N", "N", "N", "Ga", "Ga", "Ga", "Ga", "Ga", "Ga", "Ga", "Ga", "N", "N", "N", "N", "N", "N", "N", "N", "Al", "Al", "Al", "Al", "Al", "Al", "Al", "Al", "N", "N", "N", "N", "N", "N", "N", "N", "Ga", "Ga", "Ga", "Ga", "Ga", "Ga", "Ga", "Ga", "N", "N", "N", "N", "N", "N", "N", "N", "Al", "Al", "Al", "Al", "Al", "Al", "Al", "Al", "N", "N", "N", "N", "N", "N", "N", "N", "Ga", "Ga", "Ga", "Ga", "Ga", "Ga", "Ga", "Ga", "Al", "Al", "Al", "N", "N", "N", "N", "N", "N", "N", "N", "Al", "Al", "Al", "Al", "Al", "Sc", "Si", "Si", "N", "N", "N", "N", "N", "N", "N", "N", "Sc", "Sc", "Sc", "Sc", "Sc", "Sc", "Si", "Si", "Si", "Si", "Si", "Si", "Sc", "Sc", "Sc", "Sc", "Sc", "Sc", "Si", "Si", "Si", "Si", "Si", "Si", "Sc", "Sc", "Sc", "Sc", "Sc", "Sc", "Si", "Si", "Si", "Si", "Si", "Si"], "cartesian_positions_angstrom": [[-0.455, -6.748, -15.572], [0.563, -10.391, -15.541], [-1.5, -3.131, -15.522], [-2.531, -9.411, -15.345], [-3.547, -5.79, -15.349], [-4.622, -2.155, -15.312], [1.713, -8.068, -14.233], [-0.391, -0.769, -14.199], [0.724, -4.468, -14.138], [-0.532, -8.717, -13.668], [-2.586, -1.476, -13.613], [-1.498, -5.133, -13.614], [-4.604, -0.005, -12.453], [-3.522, -3.837, -12.388], [-2.605, -7.331, -12.364], [-0.375, -2.744, -12.331], [0.501, -6.557, -12.26], [1.575, -10.016, -12.201], [1.584, -8.161, -10.704], [3.14, -10.89, -10.704], [-4.734, -2.772, -10.675], [-0.023, -10.844, -10.662], [-3.172, -5.436, -10.626], [-1.632, -8.077, -10.564], [-1.553, -2.812, -10.538], [0.072, -5.508, -10.451], [-0.062, -9.013, -9.922], [-1.602, -0.956, -9.927], [-4.727, -0.971, -9.874], [-3.138, -9.075, -9.864], [-1.572, -6.282, -9.822], [0.048, -3.721, -9.777], [-3.128, -3.651, -9.764], [1.658, -6.368, -9.755], [-1.578, -0.909, -7.972], [-0.006, -9.065, -7.963], [-4.722, -0.917, -7.951], [-3.154, -9.087, -7.934], [-1.579, -6.337, -7.884], [-3.15, -3.633, -7.866], [0.014, -3.635, -7.867], [1.595, -6.371, -7.851], [-0.0, -10.884, -7.355], [-1.577, -8.168, -7.327], [-0.01, -0.004, -7.34], [-1.564, -2.71, -7.305], [1.566, -8.192, -7.306], [0.004, -5.458, -7.28], [-4.719, -2.716, -7.28], [-3.137, -5.453, -7.256], [-1.576, -8.176, -5.451], [-3.144, -5.445, -5.402], [-4.717, -2.715, -5.422], [1.568, -8.182, -5.436], [0.001, -5.45, -5.417], [-1.572, -2.716, -5.438], [-3.148, 0.002, -5.472], [-0.003, -0.003, -5.463], [-3.146, -9.085, -4.756], [1.572, -6.364, -4.743], [-0.001, -3.628, -4.746], [-0.006, -9.085, -4.755], [-1.57, -6.363, -4.744], [-3.142, -3.624, -4.741], [-4.718, -0.897, -4.754], [-1.576, -0.899, -4.756], [-3.145, -9.08, -2.798], [1.573, -6.356, -2.798], [0.0, -3.632, -2.798], [0.0, -9.08, -2.798], [-1.573, -6.356, -2.798], [-3.145, -3.632, -2.798], [-4.718, -0.908, -2.798], [-1.573, -0.908, -2.798], [-1.573, -8.172, -2.226], [-3.145, -5.448, -2.226], [-4.718, -2.724, -2.226], [1.573, -8.172, -2.226], [0.0, -5.448, -2.226], [-1.573, -2.724, -2.226], [-3.145, 0.0, -2.226], [0.0, 0.0, -2.226], [-1.573, -8.172, -0.334], [-3.145, -5.448, -0.334], [-4.718, -2.724, -0.334], [1.573, -8.172, -0.334], [0.0, -5.448, -0.334], [-1.573, -2.724, -0.334], [-3.145, 0.0, -0.334], [0.0, 0.0, -0.334], [-3.145, -9.08, 0.334], [1.573, -6.356, 0.334], [0.0, -3.632, 0.334], [0.0, -9.08, 0.334], [-1.573, -6.356, 0.334], [-3.145, -3.632, 0.334], [-4.718, -0.908, 0.334], [-1.573, -0.908, 0.334], [-3.145, -9.08, 2.3], [1.573, -6.356, 2.3], [0.0, -3.632, 2.3], [0.0, -9.08, 2.3], [-1.573, -6.356, 2.3], [-3.145, -3.632, 2.3], [-4.718, -0.908, 2.3], [-1.573, -0.908, 2.3], [-1.573, -8.172, 2.872], [-3.145, -5.448, 2.872], [-4.718, -2.724, 2.872], [1.573, -8.172, 2.872], [0.0, -5.448, 2.872], [-1.573, -2.724, 2.872], [-3.145, 0.0, 2.872], [0.0, 0.0, 2.872], [-1.577, -8.19, 4.78], [-3.159, -5.444, 4.971], [-4.732, -2.699, 4.785], [1.562, -8.234, 4.762], [-0.016, -5.41, 4.762], [-1.526, -2.7, 4.794], [-3.16, -0.018, 4.786], [0.019, 0.016, 4.785], [-3.144, -9.09, 5.466], [1.447, -6.456, 5.303], [0.03, -3.614, 5.477], [-0.018, -9.12, 5.44], [-1.48, -6.42, 5.377], [-3.132, -3.48, 5.364], [-4.73, -0.891, 5.476], [-1.556, -0.856, 5.403], [-3.218, -5.486, 6.96], [-1.506, -2.6, 7.884], [-0.007, -10.854, 7.962], [1.541, -6.402, 7.308], [-3.154, -9.074, 7.449], [-1.603, -6.307, 7.46], [-4.713, -0.917, 7.482], [-3.101, -3.657, 7.432], [0.053, -3.628, 7.469], [-0.038, -9.05, 7.399], [-1.567, -0.837, 7.377], [1.554, -8.178, 7.98], [0.111, -5.476, 8.023], [-1.606, -8.177, 8.069], [-3.142, -10.887, 8.048], [-4.658, -2.705, 8.171], [-2.15, -4.782, 9.244], [0.027, -9.057, 10.415], [-1.657, -1.0, 10.408], [-1.54, -8.446, 9.946], [1.411, -8.176, 9.833], [-0.226, -5.434, 9.882], [-0.178, -0.184, 9.96], [0.141, -10.798, 9.886], [-1.641, -2.674, 9.796], [-4.549, -2.668, 10.065], [-3.196, -5.522, 10.69], [-4.654, -0.83, 10.932], [1.318, -6.356, 11.154], [-1.632, -6.737, 11.424], [2.935, -9.187, 10.869], [-3.086, -3.512, 11.599], [0.044, -3.534, 10.804], [0.383, -8.543, 12.686], [-1.76, -1.217, 12.739], [-0.671, -4.796, 12.985], [-1.834, -9.142, 13.266], [-3.97, -1.804, 13.434], [-2.894, -5.478, 13.546], [2.382, -7.799, 14.407], [1.34, -4.122, 14.548], [0.238, -0.48, 14.487], [0.293, -10.436, 14.694], [-0.724, -6.857, 14.692], [-1.819, -3.14, 14.752], [-1.769, -9.093, 15.772], [-2.761, -5.474, 15.878], [-3.851, -1.787, 15.855], [2.316, -9.749, 16.376], [1.303, -6.153, 16.391], [0.229, -2.47, 16.413], [0.278, -8.42, 17.522], [-0.734, -4.77, 17.563], [-1.814, -1.128, 17.553], [-4.913, -0.143, 17.718], [-2.795, -7.463, 17.716], [-3.851, -3.792, 17.724], [2.474, -9.714, 18.85], [1.452, -6.094, 18.835], [0.402, -2.43, 18.857], [0.267, -10.382, 19.443], [-0.763, -6.764, 19.427], [-1.802, -3.116, 19.442]]}, "structure_relaxed_in_r2scan": {"lattice_angstrom": [[-6.291, 0.0, 0.0], [3.145, -10.896, 0.0], [-2.331, 1.224, 36.165]], "species": ["Sc", "Sc", "Sc", "Sc", "Sc", "Sc", "Si", "Si", "Si", "Si", "Si", "Si", "Sc", "Sc", "Sc", "Sc", "Sc", "Sc", "N", "N", "N", "N", "N", "N", "N", "N", "Ga", "Ga", "Ga", "Ga", "Ga", "Ga", "Ga", "Ga", "N", "N", "N", "N", "N", "N", "N", "N", "Al", "Al", "Al", "Al", "Al", "Al", "Al", "Al", "N", "N", "N", "N", "N", "N", "N", "N", "Ga", "Ga", "Ga", "Ga", "Ga", "Ga", "Ga", "Ga", "N", "N", "N", "N", "N", "N", "N", "N", "Al", "Al", "Al", "Al", "Al", "Al", "Al", "Al", "N", "N", "N", "N", "N", "N", "N", "N", "Ga", "Ga", "Ga", "Ga", "Ga", "Ga", "Ga", "Ga", "N", "N", "N", "N", "N", "N", "N", "N", "Al", "Al", "Al", "Al", "Al", "Al", "Al", "Al", "N", "N", "N", "N", "N", "N", "N", "N", "Ga", "Ga", "Ga", "Ga", "Ga", "Ga", "Ga", "Ga", "Al", "Al", "Al", "N", "N", "N", "N", "N", "N", "N", "N", "Al", "Al", "Al", "Al", "Al", "Sc", "Si", "Si", "N", "N", "N", "N", "N", "N", "N", "N", "Sc", "Sc", "Sc", "Sc", "Sc", "Sc", "Si", "Si", "Si", "Si", "Si", "Si", "Sc", "Sc", "Sc", "Sc", "Sc", "Sc", "Si", "Si", "Si", "Si", "Si", "Si", "Sc", "Sc", "Sc", "Sc", "Sc", "Sc", "Si", "Si", "Si", "Si", "Si", "Si"], "cartesian_positions_angstrom": [[-0.501, -6.704, -15.593], [0.518, -10.348, -15.56], [-1.555, -3.086, -15.575], [-2.628, -9.379, -15.366], [-3.649, -5.751, -15.389], [-4.719, -2.121, -15.394], [1.654, -8.003, -14.247], [-0.448, -0.727, -14.217], [0.655, -4.401, -14.175], [-0.585, -8.693, -13.662], [-2.67, -1.475, -13.647], [-1.592, -5.095, -13.651], [-4.647, 0.031, -12.466], [-3.621, -3.767, -12.443], [-2.621, -7.28, -12.374], [-0.54, -2.771, -12.415], [0.439, -6.46, -12.351], [1.547, -9.988, -12.3], [1.575, -8.171, -10.642], [3.151, -10.885, -10.639], [-4.706, -2.766, -10.604], [-0.031, -10.839, -10.602], [-3.162, -5.441, -10.564], [-1.647, -8.077, -10.501], [-1.541, -2.792, -10.482], [0.064, -5.508, -10.416], [-0.063, -9.009, -9.935], [-1.596, -0.934, -9.946], [-4.72, -0.959, -9.874], [-3.151, -9.079, -9.872], [-1.573, -6.282, -9.817], [0.059, -3.703, -9.806], [-3.119, -3.656, -9.781], [1.644, -6.383, -9.783], [-1.577, -0.907, -7.936], [-0.008, -9.065, -7.92], [-4.721, -0.917, -7.913], [-3.157, -9.089, -7.892], [-1.575, -6.339, -7.84], [-3.144, -3.636, -7.844], [0.019, -3.637, -7.847], [1.596, -6.373, -7.83], [0.002, -10.883, -7.368], [-1.579, -8.169, -7.34], [-0.009, -0.005, -7.35], [-1.56, -2.713, -7.33], [1.565, -8.191, -7.316], [0.01, -5.457, -7.302], [-4.714, -2.72, -7.3], [-3.137, -5.453, -7.275], [-1.575, -8.176, -5.426], [-3.143, -5.444, -5.386], [-4.713, -2.718, -5.406], [1.57, -8.18, -5.413], [0.005, -5.449, -5.402], [-1.568, -2.718, -5.423], [-3.145, 0.0, -5.447], [0.0, -0.004, -5.438], [-3.145, -9.086, -4.774], [1.574, -6.363, -4.762], [0.002, -3.629, -4.767], [-0.005, -9.085, -4.774], [-1.568, -6.362, -4.766], [-3.139, -3.625, -4.762], [-4.716, -0.9, -4.773], [-1.574, -0.902, -4.776], [-3.145, -9.08, -2.798], [1.573, -6.356, -2.798], [0.0, -3.632, -2.798], [0.0, -9.08, -2.798], [-1.573, -6.356, -2.798], [-3.145, -3.632, -2.798], [-4.718, -0.908, -2.798], [-1.573, -0.908, -2.798], [-1.573, -8.172, -2.226], [-3.145, -5.448, -2.226], [-4.718, -2.724, -2.226], [1.573, -8.172, -2.226], [0.0, -5.448, -2.226], [-1.573, -2.724, -2.226], [-3.145, 0.0, -2.226], [0.0, 0.0, -2.226], [-1.573, -8.172, -0.334], [-3.145, -5.448, -0.334], [-4.718, -2.724, -0.334], [1.573, -8.172, -0.334], [0.0, -5.448, -0.334], [-1.573, -2.724, -0.334], [-3.145, 0.0, -0.334], [0.0, 0.0, -0.334], [-3.145, -9.08, 0.334], [1.573, -6.356, 0.334], [0.0, -3.632, 0.334], [0.0, -9.08, 0.334], [-1.573, -6.356, 0.334], [-3.145, -3.632, 0.334], [-4.718, -0.908, 0.334], [-1.573, -0.908, 0.334], [-3.145, -9.08, 2.3], [1.573, -6.356, 2.3], [0.0, -3.632, 2.3], [0.0, -9.08, 2.3], [-1.573, -6.356, 2.3], [-3.145, -3.632, 2.3], [-4.718, -0.908, 2.3], [-1.573, -0.908, 2.3], [-1.573, -8.172, 2.872], [-3.145, -5.448, 2.872], [-4.718, -2.724, 2.872], [1.573, -8.172, 2.872], [0.0, -5.448, 2.872], [-1.573, -2.724, 2.872], [-3.145, 0.0, 2.872], [0.0, 0.0, 2.872], [-1.573, -8.183, 4.758], [-3.15, -5.443, 4.942], [-4.725, -2.7, 4.766], [1.565, -8.222, 4.742], [-0.014, -5.414, 4.744], [-1.533, -2.703, 4.773], [-3.159, -0.015, 4.763], [0.021, 0.015, 4.765], [-3.141, -9.088, 5.472], [1.463, -6.442, 5.327], [0.032, -3.611, 5.491], [-0.015, -9.114, 5.447], [-1.478, -6.417, 5.415], [-3.135, -3.49, 5.404], [-4.728, -0.892, 5.496], [-1.557, -0.858, 5.417], [-3.207, -5.486, 7.077], [-1.495, -2.587, 7.916], [-0.003, -10.852, 7.992], [1.535, -6.407, 7.278], [-3.152, -9.068, 7.412], [-1.574, -6.325, 7.422], [-4.712, -0.903, 7.457], [-3.1, -3.64, 7.409], [0.057, -3.618, 7.439], [-0.032, -9.057, 7.368], [-1.566, -0.831, 7.349], [1.554, -8.179, 7.996], [0.135, -5.462, 8.063], [-1.596, -8.183, 8.085], [-3.142, -10.874, 8.076], [-4.666, -2.692, 8.216], [-2.064, -4.724, 9.334], [0.016, -9.03, 10.438], [-1.648, -0.984, 10.431], [-1.558, -8.478, 9.919], [1.392, -8.179, 9.81], [-0.177, -5.395, 9.875], [-0.179, -0.16, 9.94], [0.15, -10.791, 9.871], [-1.643, -2.63, 9.777], [-4.582, -2.624, 10.069], [-3.205, -5.561, 10.62], [-4.638, -0.789, 10.988], [1.304, -6.314, 11.236], [-1.678, -6.764, 11.454], [2.9, -9.162, 10.882], [-3.138, -3.577, 11.611], [0.037, -3.464, 10.933], [0.379, -8.578, 12.692], [-1.763, -1.287, 12.718], [-0.684, -4.87, 12.986], [-1.854, -9.266, 13.259], [-4.002, -1.89, 13.443], [-2.94, -5.57, 13.545], [2.377, -7.863, 14.428], [1.336, -4.197, 14.548], [0.24, -0.551, 14.509], [0.264, -10.509, 14.66], [-0.762, -6.932, 14.686], [-1.845, -3.224, 14.726], [-1.782, -9.154, 15.797], [-2.808, -5.536, 15.888], [-3.864, -1.855, 15.868], [2.297, -9.835, 16.371], [1.261, -6.233, 16.397], [0.204, -2.555, 16.387], [0.274, -8.496, 17.55], [-0.746, -4.841, 17.593], [-1.809, -1.204, 17.562], [-4.977, -0.233, 17.72], [-2.858, -7.535, 17.712], [-3.917, -3.878, 17.73], [2.443, -9.777, 18.891], [1.415, -6.164, 18.881], [0.36, -2.512, 18.888], [0.222, -10.473, 19.431], [-0.809, -6.859, 19.432], [-1.852, -3.218, 19.434]]}}, {"contact_face": "(111)", "contact_strains_percent": [6.3, 1.6], "area_angstrom2": 60.0, "formula": "Al28Ga34N70Sc20Si17", "electron_barrier_eV": 1.02, "hole_barrier_eV": 3.16, "interface_energy_J_per_m2": -0.19, "rough_electron_barrier_at_the_opposite_face_eV": 0.99, "k_mesh": [6, 2, 1], "largest_force_eV_per_angstrom": 0.124, "relaxation_settled": true, "thickest_mixed_layer_angstrom": 0.6, "contact_atoms": 37, "contact_atoms_over_3.6_angstrom_from_the_semiconductors": 21, "structure_from_the_learned_potential": {"lattice_angstrom": [[0.0, 5.448, 0.0], [-11.009, -2.724, 0.0], [-0.037, -0.322, 35.728]], "species": ["Sc", "Sc", "Sc", "Sc", "Si", "Si", "Sc", "Si", "Si", "Sc", "Sc", "N", "N", "N", "N", "N", "N", "N", "Sc", "Ga", "Ga", "Ga", "Ga", "Ga", "Ga", "N", "N", "N", "N", "N", "N", "N", "Al", "Al", "Al", "Al", "Al", "Al", "Al", "N", "N", "N", "N", "N", "N", "N", "Ga", "Ga", "Ga", "Ga", "Ga", "Ga", "Ga", "N", "N", "N", "N", "N", "N", "N", "Al", "Al", "Al", "Al", "Al", "Al", "Al", "N", "N", "N", "N", "N", "N", "N", "Ga", "Ga", "Ga", "Ga", "Ga", "Ga", "Ga", "N", "N", "N", "N", "N", "N", "N", "Al", "Al", "Al", "Al", "Al", "Al", "Al", "N", "N", "N", "N", "N", "N", "N", "Ga", "Ga", "Ga", "Ga", "Ga", "Ga", "Ga", "Al", "N", "N", "N", "N", "N", "N", "N", "Al", "Al", "Al", "Al", "Al", "Al", "N", "N", "Ga", "N", "N", "N", "N", "Ga", "Ga", "Ga", "Ga", "Ga", "Ga", "N", "N", "N", "N", "N", "N", "N", "Sc", "Si", "Si", "Sc", "Si", "Sc", "N", "Sc", "Si", "Si", "Sc", "Sc", "Sc", "Sc", "Si", "Si", "Si", "Si", "Sc", "Sc", "Sc", "Sc", "Si", "Si", "Si", "Si"], "cartesian_positions_angstrom": [[-4.684, 1.189, -14.961], [-10.095, 2.506, -14.824], [-7.905, -0.188, -14.652], [-2.559, 3.808, -14.36], [-5.412, 3.978, -14.296], [-10.979, -0.146, -14.117], [-7.373, 2.639, -12.637], [-9.25, -0.267, -12.451], [-4.431, 2.674, -12.433], [-1.605, 1.174, -12.047], [-4.877, 0.005, -12.12], [-0.245, 0.1, -10.764], [-9.435, -0.16, -10.689], [-3.212, 0.049, -10.65], [-7.751, 2.738, -10.613], [-1.6, 2.663, -10.546], [-4.679, 2.765, -10.556], [-6.191, 0.004, -10.487], [-9.536, 1.858, -10.095], [-1.649, 4.49, -9.963], [-7.78, -0.916, -9.913], [-0.017, 1.791, -9.841], [-6.261, 1.816, -9.83], [-3.158, 1.818, -9.777], [-4.674, -0.937, -9.683], [-1.588, 4.537, -7.972], [-9.451, 1.818, -7.959], [-7.861, -0.897, -7.957], [-10.998, -0.908, -7.922], [-6.279, 1.826, -7.9], [-3.157, 1.81, -7.868], [-4.702, -0.922, -7.814], [-7.889, 2.728, -7.341], [-0.001, 5.433, -7.335], [-9.428, 0.019, -7.332], [-1.565, 2.735, -7.321], [-6.308, 0.006, -7.297], [-3.116, -0.006, -7.273], [-4.724, 2.704, -7.244], [-9.435, 0.0, -5.452], [-6.298, 0.002, -5.431], [-7.869, 2.728, -5.456], [-3.137, -0.0, -5.414], [-4.72, 2.719, -5.396], [-0.006, 0.0, -5.454], [-1.569, 2.729, -5.447], [-11.005, -0.909, -4.759], [-7.871, -0.911, -4.752], [-9.439, 1.817, -4.763], [-4.721, -0.902, -4.742], [-6.307, 1.818, -4.743], [-1.563, 4.539, -4.743], [-3.136, 1.819, -4.74], [-11.009, -0.908, -2.798], [-7.864, -0.908, -2.798], [-9.436, 1.816, -2.798], [-4.718, -0.908, -2.798], [-6.291, 1.816, -2.798], [-1.573, 4.54, -2.798], [-3.145, 1.816, -2.798], [-9.436, 0.0, -2.226], [-6.291, 0.0, -2.226], [-7.864, 2.724, -2.226], [-3.145, 0.0, -2.226], [-4.718, 2.724, -2.226], [0.0, 0.0, -2.226], [-1.573, 2.724, -2.226], [-9.436, 0.0, -0.334], [-6.291, 0.0, -0.334], [-7.864, 2.724, -0.334], [-3.145, 0.0, -0.334], [-4.718, 2.724, -0.334], [0.0, 0.0, -0.334], [-1.573, 2.724, -0.334], [-11.009, -0.908, 0.334], [-7.864, -0.908, 0.334], [-9.436, 1.816, 0.334], [-4.718, -0.908, 0.334], [-6.291, 1.816, 0.334], [-1.573, 4.54, 0.334], [-3.145, 1.816, 0.334], [-11.009, -0.908, 2.3], [-7.864, -0.908, 2.3], [-9.436, 1.816, 2.3], [-4.718, -0.908, 2.3], [-6.291, 1.816, 2.3], [-1.573, 4.54, 2.3], [-3.145, 1.816, 2.3], [-9.436, 0.0, 2.872], [-6.291, 0.0, 2.872], [-7.864, 2.724, 2.872], [-3.145, 0.0, 2.872], [-4.718, 2.724, 2.872], [0.0, 0.0, 2.872], [-1.573, 2.724, 2.872], [-9.442, -0.002, 4.775], [-6.288, -0.001, 4.784], [-7.865, 2.725, 4.775], [-3.148, -0.003, 4.792], [-4.718, 2.73, 4.79], [-0.005, 0.002, 4.771], [-1.572, 2.726, 4.771], [-11.015, -0.91, 5.421], [-7.87, -0.906, 5.407], [-9.444, 1.817, 5.407], [-4.72, -0.904, 5.425], [-6.295, 1.818, 5.405], [-1.564, 4.535, 5.418], [-3.135, 1.822, 5.408], [-6.333, 0.018, 7.937], [-3.13, 1.823, 7.392], [-9.44, 1.819, 7.38], [-6.291, 1.812, 7.395], [-1.558, 4.534, 7.404], [-7.869, -0.904, 7.394], [-0.014, 1.813, 7.404], [-4.721, -0.906, 7.495], [-3.096, 0.021, 7.914], [-9.453, 0.006, 7.922], [-7.875, 2.723, 7.916], [-10.999, 2.725, 7.957], [-4.71, 2.678, 7.919], [-1.567, 2.73, 7.98], [-9.456, 0.008, 9.812], [-7.87, 2.715, 9.805], [-4.693, -0.911, 10.063], [-3.108, 0.025, 9.841], [-4.701, 2.684, 9.865], [-10.996, 2.724, 9.876], [-1.585, 2.733, 9.917], [-10.993, -0.906, 10.513], [-9.422, 1.798, 10.491], [-1.553, 4.567, 10.541], [-7.945, -0.943, 10.453], [-3.134, 1.801, 10.574], [-6.318, 1.884, 10.518], [-6.318, 0.017, 9.945], [-10.842, -0.811, 12.473], [-1.616, 4.715, 12.492], [-9.233, 1.664, 12.472], [-6.417, 2.006, 12.463], [-8.08, -1.074, 12.422], [-3.162, 1.654, 12.54], [-6.346, -0.049, 13.001], [-9.414, -0.027, 13.15], [-7.896, 2.703, 13.162], [-1.523, 2.804, 13.282], [-2.922, 0.083, 13.311], [-10.831, -2.678, 13.506], [-4.421, -0.802, 13.423], [-4.728, 2.571, 13.59], [-7.266, 0.604, 15.417], [-1.735, 4.474, 15.559], [-4.562, -0.626, 15.7], [-10.167, 0.494, 15.865], [-8.013, -2.116, 15.977], [-2.441, 1.875, 16.302], [-10.919, -2.146, 16.311], [-5.367, 2.091, 16.264], [-9.977, 1.943, 18.154], [-4.442, 0.667, 18.082], [-7.358, 0.723, 18.098], [-1.87, 4.765, 18.3], [-10.785, -0.718, 18.829], [-5.235, 3.449, 18.724], [-8.182, -1.916, 18.732], [-2.664, 2.133, 19.006], [-7.284, 2.119, 20.451], [-1.745, 0.65, 20.798]]}, "structure_relaxed_in_r2scan": {"lattice_angstrom": [[0.0, 5.448, 0.0], [-11.009, -2.724, 0.0], [0.086, -0.475, 35.709]], "species": ["Sc", "Sc", "Sc", "Sc", "Si", "Si", "Sc", "Si", "Si", "Sc", "Sc", "N", "N", "N", "N", "N", "N", "N", "Sc", "Ga", "Ga", "Ga", "Ga", "Ga", "Ga", "N", "N", "N", "N", "N", "N", "N", "Al", "Al", "Al", "Al", "Al", "Al", "Al", "N", "N", "N", "N", "N", "N", "N", "Ga", "Ga", "Ga", "Ga", "Ga", "Ga", "Ga", "N", "N", "N", "N", "N", "N", "N", "Al", "Al", "Al", "Al", "Al", "Al", "Al", "N", "N", "N", "N", "N", "N", "N", "Ga", "Ga", "Ga", "Ga", "Ga", "Ga", "Ga", "N", "N", "N", "N", "N", "N", "N", "Al", "Al", "Al", "Al", "Al", "Al", "Al", "N", "N", "N", "N", "N", "N", "N", "Ga", "Ga", "Ga", "Ga", "Ga", "Ga", "Ga", "Al", "N", "N", "N", "N", "N", "N", "N", "Al", "Al", "Al", "Al", "Al", "Al", "N", "N", "Ga", "N", "N", "N", "N", "Ga", "Ga", "Ga", "Ga", "Ga", "Ga", "N", "N", "N", "N", "N", "N", "N", "Sc", "Si", "Si", "Sc", "Si", "Sc", "N", "Sc", "Si", "Si", "Sc", "Sc", "Sc", "Sc", "Si", "Si", "Si", "Si", "Sc", "Sc", "Sc", "Sc", "Si", "Si", "Si", "Si"], "cartesian_positions_angstrom": [[-4.608, 1.292, -14.947], [-10.057, 2.613, -14.822], [-7.856, -0.136, -14.635], [-2.549, 3.877, -14.379], [-5.377, 4.075, -14.315], [-10.972, -0.033, -14.06], [-7.294, 2.746, -12.607], [-9.212, -0.26, -12.436], [-4.401, 2.777, -12.462], [-1.644, 1.233, -12.114], [-4.885, 0.081, -12.108], [-0.257, 0.119, -10.763], [-9.429, -0.163, -10.658], [-3.221, 0.064, -10.607], [-7.747, 2.742, -10.569], [-1.597, 2.677, -10.506], [-4.666, 2.751, -10.49], [-6.193, -0.001, -10.444], [-9.547, 1.868, -10.156], [-1.656, 4.509, -9.991], [-7.781, -0.911, -9.901], [-0.025, 1.797, -9.85], [-6.252, 1.815, -9.827], [-3.149, 1.819, -9.761], [-4.672, -0.943, -9.693], [-1.588, 4.54, -7.95], [-9.454, 1.817, -7.968], [-7.861, -0.899, -7.923], [-10.998, -0.91, -7.902], [-6.283, 1.826, -7.869], [-3.15, 1.807, -7.83], [-4.7, -0.917, -7.798], [-7.893, 2.724, -7.356], [-0.001, 5.433, -7.354], [-9.43, 0.02, -7.348], [-1.562, 2.738, -7.33], [-6.303, 0.006, -7.304], [-3.115, -0.008, -7.276], [-4.722, 2.708, -7.253], [-9.434, 0.004, -5.443], [-6.296, -0.0, -5.415], [-7.871, 2.726, -5.445], [-3.135, -0.003, -5.396], [-4.72, 2.719, -5.383], [-0.003, -0.001, -5.446], [-1.566, 2.729, -5.432], [-11.003, -0.91, -4.772], [-7.871, -0.911, -4.765], [-9.439, 1.817, -4.772], [-4.72, -0.904, -4.751], [-6.307, 1.817, -4.756], [-1.56, 4.538, -4.754], [-3.134, 1.818, -4.751], [-11.009, -0.908, -2.798], [-7.864, -0.908, -2.798], [-9.436, 1.816, -2.798], [-4.718, -0.908, -2.798], [-6.291, 1.816, -2.798], [-1.573, 4.54, -2.798], [-3.145, 1.816, -2.798], [-9.436, 0.0, -2.226], [-6.291, 0.0, -2.226], [-7.864, 2.724, -2.226], [-3.145, 0.0, -2.226], [-4.718, 2.724, -2.226], [0.0, 0.0, -2.226], [-1.573, 2.724, -2.226], [-9.436, 0.0, -0.334], [-6.291, 0.0, -0.334], [-7.864, 2.724, -0.334], [-3.145, 0.0, -0.334], [-4.718, 2.724, -0.334], [0.0, 0.0, -0.334], [-1.573, 2.724, -0.334], [-11.009, -0.908, 0.334], [-7.864, -0.908, 0.334], [-9.436, 1.816, 0.334], [-4.718, -0.908, 0.334], [-6.291, 1.816, 0.334], [-1.573, 4.54, 0.334], [-3.145, 1.816, 0.334], [-11.009, -0.908, 2.3], [-7.864, -0.908, 2.3], [-9.436, 1.816, 2.3], [-4.718, -0.908, 2.3], [-6.291, 1.816, 2.3], [-1.573, 4.54, 2.3], [-3.145, 1.816, 2.3], [-9.436, 0.0, 2.872], [-6.291, 0.0, 2.872], [-7.864, 2.724, 2.872], [-3.145, 0.0, 2.872], [-4.718, 2.724, 2.872], [0.0, 0.0, 2.872], [-1.573, 2.724, 2.872], [-9.436, -0.005, 4.763], [-6.287, 0.001, 4.763], [-7.856, 2.724, 4.768], [-3.151, 0.001, 4.77], [-4.719, 2.725, 4.77], [-0.007, 0.0, 4.758], [-1.578, 2.726, 4.763], [-11.017, -0.908, 5.421], [-7.856, -0.904, 5.425], [-9.441, 1.818, 5.408], [-4.722, -0.908, 5.439], [-6.284, 1.809, 5.438], [-1.577, 4.54, 5.43], [-3.147, 1.818, 5.437], [-6.286, -0.007, 8.014], [-3.15, 1.82, 7.402], [-9.445, 1.821, 7.355], [-6.281, 1.803, 7.409], [-1.579, 4.542, 7.391], [-7.852, -0.902, 7.388], [-0.013, 1.817, 7.378], [-4.726, -0.908, 7.409], [-3.151, 0.0, 7.969], [-9.445, 0.006, 7.92], [-7.87, 2.717, 7.924], [-11.01, 2.725, 7.955], [-4.716, 2.73, 7.988], [-1.578, 2.73, 7.98], [-9.455, 0.008, 9.786], [-7.884, 2.71, 9.789], [-4.663, -0.918, 10.605], [-3.156, 0.002, 9.855], [-4.718, 2.737, 9.893], [-10.996, 2.724, 9.846], [-1.583, 2.743, 9.88], [-11.001, -0.904, 10.5], [-9.429, 1.795, 10.497], [-1.566, 4.581, 10.534], [-7.943, -0.946, 10.457], [-3.147, 1.807, 10.541], [-6.324, 1.868, 10.514], [-6.286, -0.015, 9.97], [-10.886, -0.802, 12.411], [-1.622, 4.746, 12.462], [-9.271, 1.657, 12.444], [-6.471, 1.994, 12.437], [-8.152, -1.09, 12.39], [-3.163, 1.683, 12.47], [-6.43, -0.06, 12.99], [-9.478, -0.028, 13.13], [-7.934, 2.702, 13.174], [-1.546, 2.814, 13.249], [-3.04, 0.076, 13.182], [-10.886, -2.675, 13.475], [-4.495, -0.866, 12.705], [-4.764, 2.567, 13.48], [-7.041, 0.491, 15.484], [-1.604, 4.276, 15.603], [-4.408, -0.712, 15.676], [-10.043, 0.421, 15.809], [-7.864, -2.228, 15.962], [-2.37, 1.692, 16.22], [-10.803, -2.229, 16.301], [-5.222, 2.023, 16.244], [-9.829, 1.846, 18.126], [-4.297, 0.534, 18.064], [-7.188, 0.656, 18.118], [-1.704, 4.69, 18.277], [-10.633, -0.811, 18.84], [-5.085, 3.332, 18.693], [-8.041, -1.988, 18.74], [-2.503, 2.076, 18.96], [-7.112, 2.049, 20.471], [-1.574, 0.564, 20.772]]}}], "notes_on_the_results": {"notes": ["in cells 1, 2 and 3 one or more of the contact's atoms have at least four N neighbours, as in their nitride, which the mixed layer's thickness can miss; the barrier is that of this reacted interface", "in cells 1, 2, 3 and 4 the two interfaces together hold much more N than the semiconductor's formula gives, as the search could add and remove atoms; a real contact with less N to draw on could have another barrier", "at electron barriers under 0.21 eV the Fermi level is inside r²SCAN's own conduction band, whose electrons may hold the barrier up", "in 2 of its 4 cells the two crystals have mixed, so the interface isn't abrupt: the barrier there is that of the mixed layer found, and not of the contact's own crystal and face, and the interface energy includes the heat of that reaction, as far as this thin cell and short search let it go", "the search could add or remove atoms at the chemical potentials given, as if from a reservoir, and the interface energy includes what that gained; had the two crystals been their only source, with pure elements left over or the alloy's proportions shifted, the same cells would give 0.95 J/m², or less if those elements reacted in turn"]}, "run_times": ["structure search with the learned potential PET-MAD, 6 runs (111 to 193 atoms): 563 to 980 s each on 16 vCPUs (AMD EPYC, Intel Xeon).", "r²SCAN relaxation in our DFT code, 4 runs (168 to 193 atoms): 271 to 687 s each on 16 vCPUs (AMD EPYC).", "r²SCAN single point in our DFT code (168 atoms): 760 s on 16 vCPUs (Intel Xeon).", "r²SCAN single point in our DFT code, 3 runs (169 to 193 atoms): 83 to 240 s each on 16 vCPUs (AMD EPYC, Intel Xeon)."]}